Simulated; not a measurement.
{"formula": "HoSF", "space_group": "P4/nmm", "property": "orbital make-up of the electronic states", "method": {"name": "r²SCAN, with Löwdin's projections of the states", "program": "our DFT code", "known_error": "In our tests on 61 crystals, our DFT code and VASP agreed within 0.05 eV on a centre and 1 point on a share nine times in ten, but another choice of orbitals often changes a share by 10 to 60% of itself, and typically moves a centre by 0.1 eV, or by 0.3 for an early metal's d and 0.7 for a metal's p."}, "notes": ["Our DFT code projects the states on free atoms' orbitals, made orthogonal by Löwdin's method, and our own script averages over energy, so counts and shares are approximate.", "A shell's centre is the mean energy of the middle 80% of its filled states, over all its element's atoms, and its marks are the means around their 10% and 90% points. Its count includes its share of the bonds, so a formally empty shell has one too.", "What a shell has below the lowest energy that is counted, as in the 2s bands of N, O and F, is left out, so its count can be short.", "Energies are from the valence-band top, and states are counted down to −12 eV. A shell may have gaps between its marks, so its centre is a mean and needn't be a level. Weight in a distant band can pull a mark far out, and the centre too.", "The shares of the highest filled and the lowest empty state are means over any states that are degenerate with them. Those within 0.3 eV can differ, since a flatter band nearby can outweigh that state.", "The rest of the states lies in shells that aren't named, such as most elements' outer s, or in no orbital, as between the atoms. Most metals' empty p shells aren't projected on, so their neighbours' counts and shares take in part of that weight.", "The d shell of Ho is wide enough to take in part of the neighbours' states, so its weight in the filled states can be too high.", "The remaining notes are on the crystal's structure and ground state.", "Ho is calculated as trivalent, with its 4f electrons held in the core, so their moment and levels are left out. Its PAW file is pslibrary's, regenerated with an added f projector that was set by agreement with VASP.", "The gap in r²SCAN is typically 20 to 30% too narrow, by our tests."], "caution": "The crystal's structure or ground state is in some doubt; see the notes after the results.", "structure": {"origin_choice": 2, "cell": {"a": 3.743, "c": 6.776}, "sites": [["Ho", "2c", 0.25, 0.25, 0.226], ["S", "2c", 0.25, 0.25, 0.6453], ["F", "2a", 0.75, 0.25, 0]], "relaxed_in": "r²SCAN", "starting_structure": "a measured one from the Crystallography Open Database"}, "values": {"filled_shells": {"Ho 5d": {"electrons_per_atom": 1.5, "centre_eV": -4.04, "lower_mark_eV": -10.6, "upper_mark_eV": -1.0}, "S 3p": {"electrons_per_atom": 4.7, "centre_eV": -1.91, "lower_mark_eV": -3.5, "upper_mark_eV": -0.6}, "F 2p": {"electrons_per_atom": 5.6, "centre_eV": -6.05, "lower_mark_eV": -6.9, "upper_mark_eV": -4.7}}, "shares_within_0.3_eV_of_the_valence_band_top_percent": {"S 3p": 87, "Ho 5d": 6, "F 2p": 3, "the rest": 4}, "shares_within_0.3_eV_of_the_conduction_band_bottom_percent": {"Ho 5d": 87, "S 3p": 2, "the rest": 11}, "shares_of_the_highest_filled_state_percent": {"S 3p": 94, "Ho 5d": 3, "F 2p": 1, "the rest": 2}, "shares_of_the_lowest_empty_state_percent": {"Ho 5d": 89, "the rest": 11}}, "ground_state": {"method": "r²SCAN", "program": "our DFT code", "energy_above_hull_meV_per_atom": 0, "magnetic_order_without_4f_moments": "none"}, "notes_on_the_results": {"notes": ["The remaining notes are on the crystal's structure and ground state.", "Learned potentials relaxed some other structures of this formula and put them higher, and DFT didn't calculate them, so one may still be lower."]}, "run_times": {"this_property": ["Our DFT code, r²SCAN single point with density of states (6 atoms, 196 k-points, 1,800-point k-mesh for the density of states): 13 s on 4 vCPUs (AMD EPYC)."]}}